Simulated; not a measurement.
{"formula": "Y4RuSe3", "space_group": "Cmmm", "property": "Bader charges", "method": {"name": "r²SCAN, with Bader's analysis of the density", "program": "our DFT code", "known_error": "In our tests on over 100 crystals, our DFT code's and VASP's mean charges of an element differed by 0.01 e in the median, and by about 0.3 e at most, in perchlorates, where our DFT code's match a calculation with all the electrons."}, "notes": ["Sites are numbered by element in the order of the structure's list, and are given only where an element's atoms differ by 0.05 e or more.", "A Bader charge is not an oxidation state: in a salt it's usually smaller, and in an alloy it also counts how the atoms share the space.", "Our own script averages the atoms' charges, and gives any maximum of the density on a bond between two like atoms of a non-metal or metalloid to those atoms.", "Electrons between the atoms, as in an electride, count as an atom's unless the density has a maximum there."], "values": {"mean_charges_e": {"Y": 1.7, "Ru": -2.32, "Se": -1.5}, "charges_of_unlike_sites_e": {"Y1": 1.74, "Y2": 1.67, "Se1": -1.46, "Se2": -1.52}, "mean_basin_volumes_Å3": {"Y": 16.1, "Ru": 33.4, "Se": 32.6}}, "structure": {"cell": {"a": 8.507, "b": 11.568, "c": 3.975}, "sites": [["Y", "4g", 0.2604, 0, 0], ["Y", "4j", 0, 0.2765, 0.5], ["Ru", "2c", 0.5, 0, 0.5], ["Se", "2d", 0, 0, 0.5], ["Se", "4e", 0.25, 0.25, 0]], "relaxed_in": "r²SCAN", "starting_structure": "a calculated one from the Alexandria database"}, "ground_state": {"method": "r²SCAN", "program": "our DFT code", "energy_above_hull_meV_per_atom": 43, "magnetic_order": "none"}, "run_times": {"this_property": ["Our DFT code, r²SCAN single point with Bader charges (8 atoms, 432 k-points): 32 s on 4 vCPUs (AMD EPYC)."]}}